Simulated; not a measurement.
{"formula": "CaGd2O4", "space_group": "Pnma", "property": "lattice thermal conductivity", "of": {"temperature_K": 300}, "method": {"name": "the phonons' Boltzmann equation with three-phonon, four-phonon and isotope scattering but none by spins, and wave-like tunnelling between branches, on forces from r²SCAN", "program": "The DFT code, phono3py 4.13 and FourPhonon 1.3, with our own scripts for the force constants", "known_error": "In our test of r²SCAN near 300 K on 7 crystals with such strongly damped phonons, it was typically a factor of 1.4 from the measured value, and mostly too low. None of those was a metal or a magnet, or held hydrogen."}, "notes": ["The crystal is taken as perfectly ordered, and any mixing of its elements on one kind of site, as in a solid solution, would usually lower the conductivity, and greatly if their masses differ widely.", "The conductivity is a mean over directions, for the perfect lattice as it is at 0 K, whether or not that survives to this temperature.", "The force constants were fitted to the forces in 50 randomly displaced supercells, with Born charges found by perturbation theory with PBEsol, on the crystal as relaxed in that.", "The forces are those of the antiferromagnetic state that was calculated, at 0 K. Heat that the spins carry is left out, and so is their scattering of phonons. That scattering would lower the lattice's part, above all where the spins are disordered. In our test at 300 K, MnF₂, MnO and MnTe, and NiO and Fe₂O₃ with a U, came out at 0.7 to 1.4 times their measured conductivities, but Cr₂O₃ at 3.4 times.", "The strongest bonds set the cubic forces' share, which says little of a loosely held atom.", "The carriers' medians are weighted by the heat that each mode carries, and that of the free path needn't be the product of the other two. These medians follow whichever modes still carry the heat, so more scattering can raise them.", "The carriers' speed along a direction is only its part that way, and the figures that name no direction are of the mean.", "Branches are counted from the lowest at each wavevector.", "The phonons' mesh has 195 wavevectors, and a listed mode's share of the heat is that of all its equivalent wavevectors together. The modes nearest Γ also stand for the longer waves that the mesh misses, so their shares, and those of the lowest frequencies, depend on the mesh.", "Tunnelling between branches is in the conductivity, and is left out of the shares of the heat and of the medians.", "An element's sites are numbered in the order in which the structure lists them.", "The heat capacity and the diffusivity too are the vibrations' alone.", "Wavevectors q are in the reciprocal axes of the conventional cell.", "The remaining notes are on the crystal's structure and ground state.", "The gap in r²SCAN is typically 20 to 30% too narrow, by our tests.", "r²SCAN can choose the wrong magnetic order, or give one to a crystal that really has none."], "caution": "Some of these results are doubtful; see the notes after them.", "values": {"conductivity_W_per_m_K": 2.4, "conductivity_by_axis_W_per_m_K": {"a": 1.8, "b": 3.8, "c": 1.6}, "isotopically_pure_conductivity_W_per_m_K": 2.4, "conductivity_in_100_nm_grains_W_per_m_K": 2.1, "conductivity_by_axis_within_one_100_nm_grain_W_per_m_K": {"a": 1.6, "b": 3.4, "c": 1.4}, "frequency_below_which_heat_is_carried_in_100_nm_grains_cm-1": {"50%": 78, "90%": 230}, "percent_of_heat_by_the_lowest_three_branches_in_100_nm_grains": 38, "lattice_thermal_diffusivity_mm2_per_s": 0.98, "isochoric_heat_capacity_MJ_per_m3_K": 2.48, "heat_carriers": {"median_free_path_nm": 7.1, "median_speed_km_per_s": 2.4, "median_lifetime_ps": 3.3, "percent_of_heat_capacity_that_carries_half_the_heat": 1.8}, "heat_carriers_along_the_best_direction": {"median_speed_km_per_s": 1.9, "median_lifetime_ps": 2.1, "percent_of_heat_capacity_that_carries_half_the_heat": 2.8}, "heat_carriers_along_the_worst_direction": {"median_speed_km_per_s": 1.9, "median_lifetime_ps": 9.5, "percent_of_heat_capacity_that_carries_half_the_heat": 0.2}, "frequency_below_which_heat_is_carried_cm-1": {"50%": 66, "90%": 184}, "percent_of_heat_by_frequency_cm-1": {"0 to 50": 37, "50 to 100": 30, "100 to 150": 18, "150 to 200": 6, "200 to 250": 1, "250 to 300": 2, "300 to 350": 2, "over 350": 4}, "percent_of_heat_by_branch": {"1": 17, "2": 18, "3": 11, "4": 3, "5": 6, "6": 2, "7 to 84": 43}, "modes_that_carry_the_most_heat": [{"branch": 3, "at": "q = (0, 1/13, 0)", "equivalent_wavevectors": 2, "frequency_cm-1": 45, "speed_km_per_s": 5.8, "lifetime_ps": 11, "percent_of_heat": 3.5}, {"branch": 2, "at": "q = (1/5, 1/13, 1/3)", "equivalent_wavevectors": 8, "frequency_cm-1": 41, "speed_km_per_s": 2.6, "lifetime_ps": 14, "percent_of_heat": 3.1}, {"branch": 3, "at": "q = (1/5, 1/13, 0)", "equivalent_wavevectors": 4, "frequency_cm-1": 51, "speed_km_per_s": 5.0, "lifetime_ps": 6.5, "percent_of_heat": 2.7}, {"branch": 1, "at": "q = (0, 0, 1/3)", "equivalent_wavevectors": 2, "frequency_cm-1": 26, "speed_km_per_s": 2.6, "lifetime_ps": 29, "percent_of_heat": 2.5}, {"branch": 2, "at": "q = (1/5, 0, 0)", "equivalent_wavevectors": 2, "frequency_cm-1": 19, "speed_km_per_s": 2.6, "lifetime_ps": 38, "percent_of_heat": 2.1}, {"branch": 2, "at": "q = (0, 1/13, 1/3)", "equivalent_wavevectors": 4, "frequency_cm-1": 36, "speed_km_per_s": 2.5, "lifetime_ps": 16, "percent_of_heat": 2.0}, {"branch": 5, "at": "q = (0, 1/13, 1/3)", "equivalent_wavevectors": 4, "frequency_cm-1": 63, "speed_km_per_s": 4.5, "lifetime_ps": 4.6, "percent_of_heat": 1.9}, {"branch": 2, "at": "q = (1/5, 1/13, 0)", "equivalent_wavevectors": 4, "frequency_cm-1": 29, "speed_km_per_s": 2.7, "lifetime_ps": 14, "percent_of_heat": 1.8}], "heat_capacity_weighted_anharmonic_linewidth_percent_of_frequency": 4.5, "cubic_forces_at_classical_thermal_displacements_percent_of_harmonic": 14, "four_phonon_percent_of_heat_carrying_phonons_scattering": 11, "tunnelling_percent_of_conductivity": 21}, "structure": {"cell": {"a": 9.758, "b": 3.44, "c": 11.807}, "sites": [["Ca", "4c", 0.2537, 0.25, 0.1467], ["Gd", "4c", 0.0646, 0.25, 0.8828], ["Gd", "4c", 0.0984, 0.25, 0.3919], ["O", "4c", 0.0182, 0.25, 0.2101], ["O", "4c", 0.0661, 0.25, 0.5868], ["O", "4c", 0.2728, 0.25, 0.8055], ["O", "4c", 0.3519, 0.25, 0.5109]], "relaxed_in": "r²SCAN", "starting_structure": "a calculated one from the Alexandria database"}, "ground_state": {"method": "r²SCAN", "program": "dft", "energy_above_hull_meV_per_atom": 75, "magnetic_order": "antiferromagnetic"}, "notes_on_the_results": {"notes": ["The conductivity would be 11% higher without four-phonon scattering, and 1% lower in the relaxation-time approximation.", "Our own correction for the longest sound waves, which phono3py's mesh samples poorly, gives 10% of the conductivity.", "The grains' walls are taken to scatter every phonon. The conductivity in grains includes 0.52 W/(m K) of tunnelling, which was calculated again with the walls' scattering added to the modes' widths. The values by axis within one grain include tunnelling.", "Tunnelling isn't calculated again for the mean values without four-phonon scattering and with one isotope of each element, but is held at 0.52 W/(m K).", "By the fitted force constants, the lowest optical mode at Γ is 58 cm⁻¹, moving the atoms mostly along c, with 79% of its kinetic energy on Gd (53% on Gd1 and 26% on Gd2) and 21% on O; and the lowest mode of the waves that double the cell, at q = (0, 0, 1/2), is 38 cm⁻¹, moving the atoms mostly along a, with 78% of its kinetic energy on Gd (41% on Gd2 and 37% on Gd1) and 13% on O. Under 40 cm⁻¹ the fit can be off by tens of cm⁻¹, and can hide a weak instability. A mode can be low because its atoms are heavy, so these shares needn't show which atom is held most loosely.", "At 300 K its phonons are strongly damped. Heat then also shifts their frequencies, which is left out, and can change the value by a third or more.", "A separate calculation of its harmonic spectrum, by frozen waves, found no imaginary mode at its own wavevectors."]}, "run_times": {"this_property": ["Drawing of randomly displaced supercells: 3 s on 4 vCPUs (AMD EPYC).", "r²SCAN single point, 54 runs (spin-polarised): from 28 s (140 atoms, 1 k-point) to 96 s (140 atoms, 4 k-points) on 16 vCPUs (AMD EPYC), summing to 40 min.", "PBEsol single point (28 atoms, 24 k-points, spin-polarised): 43 s on 4 vCPUs (AMD EPYC).", "PBEsol single point (28 atoms, 96 k-points, spin-polarised): 23 s on 16 vCPUs (AMD EPYC).", "PBEsol relaxation (28 atoms, 24 k-points, spin-polarised, 7 steps): 29 s on 16 vCPUs (AMD EPYC).", "PBEsol single point with band energies, 2 runs (28 atoms, 96 k-points, spin-polarised): 42 s (bands at 14 k-points) and 53 s (bands at 52 k-points) on 16 vCPUs (AMD EPYC).", "PBEsol DFPT permittivity and Born charges with their ground state (28 atoms, 24 k-points, further k-points of its own for the field's response, spin-polarised): 73 s on 16 vCPUs (AMD EPYC).", "phono3py and FourPhonon, phonon Boltzmann transport with three-phonon scattering and randomly sampled four-phonon processes, after a fit of force constants to given forces (28 atoms, 195 three-phonon q-points): 6.6 min on 16 vCPUs (AMD EPYC).", "Together these used 13 vCPU-hours."]}}